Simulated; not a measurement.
{"property": "charge levels of a point defect", "host": "In₀.₅Ga₀.₅As, with In and Ga in alternate (001) planes (the real alloy is mostly random)", "formula": "InGaAs2", "space_group": "P-4m2", "defect": "a vacancy of As", "symbol": "v_As", "method": "The defects' values and the gaps are calculated by DFT, and not measured. The main ones are the hybrid HSE06's, with r²SCAN's beside them where those were obtained. The program is the DFT code, a plane-wave PAW code, at 420 eV, with one mean-value k-point in each supercell. In every functional the cell is held at r²SCAN's lattice, and the host's sites and the distances between them are r²SCAN's. At each charge r²SCAN relaxed many starts in the small cell (sites, bonds made or broken, spins and random moves), and the best of those in the main cell. HSE06 then relaxed the best few at the charges that might be stable, with further starts where a carrier might settle on one atom. In the main cell the lowest states' energies add r²SCAN's change from that k-point to a 2×2×2 mesh. Charged cells have Kumagai and Oba's correction (Phys. Rev. B 89, 195205), by our own code, with the static permittivity. Band edges are the perfect crystal's in the same functional, a hybrid's from a coarse mesh plus r²SCAN's change to a fine one, and they aren't shifted to the measured gap. As a check of the size, r²SCAN's lowest structures were relaxed again in the large cell. There is no spin–orbit coupling, dispersion term or vibrational energy. Each run's spin is collinear and fixed. Open shells with no net spin were tried only on dangling bonds in a covalent crystal, or where some moments had turned over by themselves. Holes on separate anions were mostly tried only with parallel spins, so their net spin is undecided.", "known_error": "Against 60 measured levels of pairs, most of them in Si and none a deep one in an oxide, this method's HSE06 missed by 0.09 eV on average and by at most 0.42, so close levels or spins may be in the wrong order, and 14 of the 60 came out metastable or at or beyond a band's edge. Against 18 measured binding energies HSE06 missed by 0.21 eV on average and by at most 0.74, nearly always binding too strongly. Other functionals' values weren't checked against measurements. Levels in wide-gap oxides and nitrides are probably less sure, since they move with the share of exact exchange. The large cell moved about 95% of r²SCAN's levels and bindings by 0.09 eV or less, though it tends to move a layered host's further. Searching 61 defects again, with three times the random moves, found a lower state in HSE06 for 5 of them, by 0.2 to 0.5 eV, and at 7 of 183 stable charges.", "definitions": "Each charge has the lowest sites, shape and spin that were found for it, so a level may join states on unlike sites. Levels are thermodynamic. Stable charges, structures and unlabelled values are HSE06's. A level at or just beyond an edge is of a localised state, and may lie inside the real gap, above all where HSE06's is too narrow. Another functional's values are for the same charges, from its own valence band, and may lie outside its own gap. They're left out where no such state was obtained in it, or its lowest isn't counted. A state isn't counted if a carrier has over 30% of its weight spread on the far half of the atoms, so shallow, hydrogen-like levels are missing, and such a donor or acceptor shows as charged across the gap. Nor is one in which the host breaks down at an extreme charge, by joining its anions with more holes than the parts bring or by further atoms leaving their sites, though most that have a milder charge's shape do count, as do most pairs with v_O at +2. Such states weren't searched in full. A state's energy is its cell's less the perfect cell's, with its electrons exchanged at the valence band's top and no reservoir for its atoms. Its nearest atoms are in Å from its middle. An atom's moment is the spin in its share of the cell, which can be a neighbour's dangling bond's. A small v is a vacancy.", "notes_with_values_in_HSE06_unless_they_name_another_method": [], "band_gap_eV": {"HSE06": 0.63, "r2SCAN": 0.29}, "stable_charges_in_HSE06": [1], "charge_transition_levels": [], "states": [{"method": "HSE06, with r²SCAN's change to the finer mesh in its energy", "charge": 3, "stable_for_fermi_levels_eV": null, "net_spin_μB": 0, "structure": "A 4-fold site of As is empty.", "energy_eV": {"HSE06": 4859.58}, "of_which_Kumagai_Oba_correction_eV": 0.567}, {"method": "HSE06, with r²SCAN's change to the finer mesh in its energy", "charge": 2, "stable_for_fermi_levels_eV": null, "net_spin_μB": 1, "structure": "A 4-fold site of As is empty. Its largest moments, in μB, are 0.27 on In and 0.26 on In.", "energy_eV": {"HSE06": 4859.691}, "of_which_Kumagai_Oba_correction_eV": 0.207}, {"method": "HSE06, with r²SCAN's change to the finer mesh in its energy", "charge": 1, "stable_for_fermi_levels_eV": [0.0, 0.63], "net_spin_μB": 0, "structure": "A 4-fold site of As is empty. Of the host's other atoms, these have drawn together: In–In from 4.15 to 3.06 Å.", "energy_eV": {"HSE06": 4859.237}, "of_which_Kumagai_Oba_correction_eV": 0.025, "nearest_atoms": ["In 1.53 0.01 1.50", "In -1.53 0.01 1.50", "Ga 0.00 2.54 -1.61", "Ga 0.00 -2.56 -1.64"]}, {"method": "HSE06, with r²SCAN's change to the finer mesh in its energy", "charge": 0, "stable_for_fermi_levels_eV": null, "net_spin_μB": 1, "structure": "A 4-fold site of As is empty. Of the host's other atoms, these have drawn together: In–In from 4.15 to 3.01 Å. Its largest moments, in μB, are 0.39 on Ga.", "energy_eV": {"HSE06": 4860.195}, "of_which_Kumagai_Oba_correction_eV": 0}, {"method": "HSE06, with r²SCAN's change to the finer mesh in its energy", "charge": -1, "stable_for_fermi_levels_eV": null, "net_spin_μB": 0, "structure": "A 4-fold site of As is empty. Of the host's other atoms, these have drawn together: In–In from 4.15 to 3.31 Å, In–Ga from 4.17 to 3.06 Å and Ga–In from 4.17 to 2.94 Å.", "energy_eV": {"HSE06": 4861.076}, "of_which_Kumagai_Oba_correction_eV": 0.135}], "search": {"charges_tried": [-1, 0, 1, 2, 3, 4, 5], "r2SCAN_relaxations_in_the_small_cell": 326, "r2SCAN_relaxations_in_the_main_cell": 76, "HSE06_relaxations": 14}, "host_crystal": {"lattice": "relaxed in r²SCAN", "primitive_cell_Å": ["4.1527 0.0000 0.0000", "0.0000 4.1527 0.0000", "0.0000 0.0000 5.9236"], "atoms_Å": ["In 0.0000 0.0000 0.0000", "Ga 2.0764 2.0764 2.9618", "As 0.0000 2.0764 1.5987", "As 2.0764 0.0000 4.3249"], "static_permittivity_in_r2SCAN_xx_yy_zz": [13.7, 13.7, 13.3], "supercells": {"small": {"atoms": 64, "nearest_image_Å": 11.7}, "main": {"atoms": 216, "nearest_image_Å": 17.6, "matrix": [[3, -3, 0], [3, 3, 0], [0, 0, 3]], "k_point": [0.23, -0.23, -0.25]}, "large": {"atoms": 408, "nearest_image_Å": 24.2}}}, "run_times": ["search of many r²SCAN relaxations, four at a time, in the small cell, 7 runs (63 atoms): 743 to 3,716 s each on 16 vCPUs (AMD EPYC).", "r²SCAN relaxation, in the main cell, 77 runs: 7 to 20 s each on one H100.", "HSE06 band edges, in the primitive cell (4 atoms): 13 s on 32 vCPUs (AMD EPYC).", "r²SCAN band edges, in the primitive cell, 2 runs (4 atoms): 5 to 14 s each on 32 vCPUs (AMD EPYC).", "HSE06 relaxation, in the main cell, 15 runs: 20 to 59 s each on one H100.", "r²SCAN single point, in the main cell on 2×2×2 k-points, 18 runs: 12 to 23 s each on one H100.", "r²SCAN single point, in the main cell, 8 runs: 5 to 8 s each on one H100.", "r²SCAN relaxation, in the large cell, 6 runs: 15 to 62 s each on one H100."]}